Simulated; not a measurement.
{"formula": "Cs3Sb2Cl9", "space_group": "P-3m1", "property": "relaxed structure and ground state", "method": {"name": "vdW-DF2", "program": "VASP 6.6.1", "in_general": "The crystal is relaxed with density functional theory in VASP, a plane-wave PAW code, using vdW-DF2, a nonlocal van der Waals functional, with spin. DFT starts from a learned potential's guess (PET-MAD or PET-OMat) where that lies near the starting structure, and from the starting structure too where the guess goes far. A few collinear magnetic orders are tried wherever a moment survives, and the relaxation keeps the starting symmetry unless such an order lowers it. All this is at 0 K, for perfectly ordered crystals, without zero-point energy, spin–orbit coupling or a Hubbard U. VASP gives the energies, forces and stresses, and our own optimiser moves the atoms and the cell, with the stress corrected for the finite cutoff."}, "structure": {"cell": {"a": 7.717, "c": 9.523}, "sites": [["Cs", "1a", 0, 0, 0], ["Cs", "2d", "1/3", "2/3", 0.3309], ["Sb", "2d", "1/3", "2/3", 0.8073], ["Cl", "3e", 0.5, 0, 0], ["Cl", "6i", 0.1705, 0.8295, 0.6613]], "relaxed_in": "vdW-DF2", "starting_structure": "a measured one from the Crystallography Open Database", "before_relaxation": {"space_group": "P321", "cell": {"a": 7.633, "c": 9.345}, "sites": [["Cs", "1a", 0, 0, 0], ["Cs", "2d", "1/3", "2/3", 0.3241], ["Sb", "2d", "1/3", "2/3", 0.8139], ["Cl", "3e", 0.4706, 0, 0], ["Cl", "6g", 0.1517, 0.7947, 0.6781]]}}, "values": {"volume_Å3_per_atom": 35.08, "density_g_per_cm3": 3.25, "formation_energy_eV_per_atom": -1.684, "band_gap_eV": 2.5, "least_direct_gap_eV": 2.5, "magnetic_order": "none"}, "measured": ["The calculation began from the structure of COD 8104220 (Zeitschrift für Kristallographie 134, 142, 1971)."], "notes_on_the_results": {"notes": ["Relaxed Cs₃Sb₂Cl₉: space group P-3m1, 14 atoms in the primitive cell, 35.08 Å³ per atom, 3.25 g/cm³", "The crystal began in space group P321 with 14 atoms in the primitive cell, and ended within 0.03 Å of this higher symmetry.", "Neighbours: Cs1 has 12 Cl (6 at 3.86 and 6 at 3.95 Å) [CsCl₁₂ cuboctahedron]. Cs2 has 12 Cl (3 at 3.83 and 9 at 3.86 Å) [CsCl₁₂ cuboctahedron]. Sb has 6 Cl (3 at 2.58 and 3 at 2.89 Å). Cl1 has 2 Sb at 2.89 Å (180° apart) and 4 Cs at 3.86 Å. Cl2 has 1 Sb at 2.58 Å and 4 Cs (1 at 3.83, 2 at 3.86 and 1 at 3.95 Å).", "DFT ends in this structure both from the starting structure and from a learned potential's guess.", "Formation energy: −1.684 eV per atom, from bcc Cs (space group Im-3m), rhombohedral Sb (space group R-3m) and Cl₂ molecules.", "Magnetism: no moments survive from a start with parallel spins.", "Band gap (vdW-DF2): 2.50 eV, direct, at Γ."]}, "run_times": {"this_calculation": ["VASP, vdW-DF2 single point, 2 runs (14 atoms, 18 k-points, spin-polarised, light settings): 1.7 to 1.8 min each on 16 vCPUs.", "The learned potential PET-OMat, finite-difference Hessian to precondition DFT's relaxation, 3 runs (14 atoms): 11 to 16 s each on 4 vCPUs (AMD EPYC), summing to 41 s.", "VASP, vdW-DF2 relaxation, 3 runs (14 atoms): from 4.7 min (4×4×4 k-mesh, 3 steps) to 9.8 min (18 k-points, 6 steps) on 16 vCPUs, summing to 24 min.", "VASP, vdW-DF2 single point with band energies, 2 runs (14 atoms, 18 k-points): 2.9 min (bands at 29 k-points) and 6.0 min (bands at 94 k-points) on 16 vCPUs (Intel Xeon).", "Together these used 9.7 vCPU-hours."]}}